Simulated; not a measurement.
{"formula": "La3Ni3Zn", "space_group": "Cmcm", "property": "dilute substitutional solute", "of": {"solute": "Nb"}, "method": {"name": "r²SCAN supercell, relaxed in a fixed cell and corrected for its strain", "program": "dft", "known_error": "In pure non-magnetic metals, plain r²SCAN missed 22 measured heats of solution by 0.13 eV on average and up to 0.5, 32 changes of volume by 0.6 Å³ and up to 3.8, with transition metals' the worst, and 18 bindings with a vacancy by 0.07 eV and up to 0.2, and all three heats at saturation were 0.3 to 0.7 eV too high; no compound was checked."}, "notes": ["One atom of Nb took the place of one of Zn or Ni or La in a supercell of 70 atoms that repeats every 10.1 Å, and the atoms were relaxed in the fixed cell. Each of five unlike sites was calculated.", "An element's sites are numbered in the order in which the structure lists them."], "values": {"replaces": "Zn", "heat_of_solution_from_its_element_eV": 1.13, "chemical_potential_of_the_replaced_atom_for_that_heat_from_its_element_eV": -0.55, "heat_of_solution_at_saturation_eV": 1.18, "change_of_volume_Å3_per_solute_atom": 6.9}, "structure": {"cell": {"a": 4.284, "b": 10.061, "c": 13.655}, "sites": [["La", "4c", 0, 0.0067, 0.25], ["La", "8f", 0, 0.2877, 0.1043], ["Ni", "4c", 0, 0.7034, 0.25], ["Ni", "8f", 0, 0.4286, 0.5829], ["Zn", "4a", 0, 0, 0]], "relaxed_in": "r²SCAN", "starting_structure": "a calculated one from the Materials Project"}, "ground_state": {"method": "r²SCAN", "program": "dft", "energy_above_hull_meV_per_atom": 0, "magnetic_order": "none"}, "notes_on_the_results": {"notes": ["Its heat of solution on Zn is 1.13 eV, counted from bcc Nb (space group Im-3m). That is for the growth of the host that favours the solute most, with a chemical potential, counted from the element at 0 K, of −0.55 eV for Zn, in equilibrium with solid LaNi from the Materials Project, solid La₁₁Ni₄Zn₉ from Alexandria and solid La₃Ni₄Zn₂ from OQMD. The heat would be 1.17 eV on Ni1, 1.18 eV on La2, 1.19 eV on Ni2 and 1.40 eV on La1, in the growth that favours each. At saturation the heat on Zn is 1.18 eV, with chemical potentials, counted from the elements at 0 K, of −0.05 eV for Nb and −0.55 eV for Zn, in equilibrium with solid LaNi from the Materials Project, solid La₃Ni₄Zn₂ from OQMD and solid Nb₂Ni (structure by analogy). That heat depends on how stable solid La₃Ni₄Zn₂ and solid Nb₂Ni really are, for which only a predicted structure was used. The higher the heat at saturation, the less dissolves.", "With the Nb on Zn, relaxing moves the nearest atoms: 4 Ni by 0.03 Å inwards. The Nb stays on the site, and as nearest neighbours has 4 Ni at 2.50 Å. By the cell's stress and the host's bulk modulus, each atom of Nb would swell the crystal by 6.9 Å³, or 33% of a mean atom's volume. The Nb has next to no moment.", "On Ni1 the Nb would change the volume by +11.7 Å³, and has 2 Ni at 2.49 Å and 7 La at 3.02 to 3.37 Å. On La2 it would change the volume by −15.0 Å³, and has 6 Ni at 2.63 to 2.72 Å, 3 Zn at 3.00 to 3.50 Å and 1 La at 3.26 Å. On Ni2 it would change the volume by +10.6 Å³, and has 2 Ni at 2.54 to 2.89 Å, 2 Zn at 2.68 Å and 2 La at 3.10 Å. On La1 it would change the volume by −12.4 Å³, and has 7 Ni at 2.52 to 3.07 Å, 2 La at 3.33 Å and 2 Zn at 3.42 Å.", "No site between the atoms was calculated. Each cell was relaxed again after the Nb had been pushed 0.3 Å off its place, so that no symmetry could hold it. That gained no more than 0.02 eV. A lower form may still have been missed. Zero-point motion and the entropy of vibrations are left out."]}, "run_times": {"this_property": ["Choice of a supercell: 4 s on 16 vCPUs (AMD EPYC).", "r²SCAN single point, 16 runs: from 95 s (14 atoms, 600 k-points) to 7.1 min (70 atoms, 120 k-points) on 16 vCPUs (AMD EPYC), summing to 61 min.", "r²SCAN relaxation in a fixed cell, 15 runs (70 atoms, 18 k-points): from 70 s (5 steps) to 5.1 min (9 steps) on 16 vCPUs (AMD EPYC), summing to 40 min.", "Together these used 27 vCPU-hours.", "Its runs, timed or not, include those on the perfect crystal, but not any shared ones behind its elements' energies and its competing phases."]}}